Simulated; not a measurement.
{"formula": "Ba3SiO5", "space_group": "P-43m", "property": "refractive index and optical absorption", "method": {"name": "r²SCAN by independent particles, moved to HSE06's gap, without excitons, local fields, phonons or spin–orbit coupling", "program": "dft", "known_error": "In our tests on 54 crystals with direct gaps over 1.2 eV, it missed the refractive index measured below the gap by 3% on average, while Abbe numbers were about a quarter too high, and absorption near the edge was often only half the measured."}, "notes": ["The remaining notes are on the crystal's structure and ground state.", "The gap in r²SCAN is typically 20 to 30% too narrow, by our tests."], "structure": {"cell": {"a": 5.488}, "sites": [["Ba", "3c", 0, 0.5, 0.5], ["Si", "1a", 0, 0, 0], ["O", "1b", 0.5, 0.5, 0.5], ["O", "4e", 0.173, 0.173, 0.173]], "relaxed_in": "r²SCAN", "starting_structure": "a calculated one from the Open Quantum Materials Database"}, "values": {"refractive_index_at_long_wavelengths": 1.79, "electronic_permittivity": 3.21, "refractive_index_at_589_nm": 1.82, "abbe_number": 43, "onset_of_direct_absorption_at_1_per_μm_eV": 5.02, "onset_above_band_gap_eV": 0.6, "onset_of_direct_absorption_at_10_per_μm_eV": 6.19, "direct_absorption_at_589_nm_per_μm": 0, "efficiency_of_an_ideal_solar_cell_0.5_μm_thick_by_direct_absorption_percent": 0.0}, "ground_state": {"method": "r²SCAN", "program": "dft", "energy_above_hull_meV_per_atom": 89, "magnetic_order": "none"}, "notes_on_the_results": {"notes": ["Every transition is moved up by 0.96 eV, which makes the least direct gap 4.43 eV, as in HSE06. That is also its band gap.", "The transition across r²SCAN's least direct gap, at Γ, is weak: its Kane energy 2|p|²/m is 0.18 eV, as a mean over polarisations. That is summed over the 3 transitions within about 0.03 eV of the lowest. The first transition at that point whose mean Kane energy is 1 eV or more lies 0.73 eV higher.", "Direct absorption that is under 1 per μm, but can still matter in a thick piece, begins at the least direct gap of 4.43 eV.", "Up to 11 eV, the mean ε₂, smoothed, has peaks of 2.8 at 7.0 eV, 3.8 at 8.0 eV, 3.8 at 8.7 eV and 3.9 at 9.9 eV.", "The onsets share the error of HSE06's gap. In our tests on crystals other than halides to which it gave 4 to 6 eV, HSE06 missed 14 measured band gaps by 0.4 eV on average, nearly always too narrow, and 28 edges of absorption by as much, either way.", "The remaining notes are on the crystal's structure and ground state.", "The crystal lies 89 meV per atom above another structure of this formula, a measured one (COD 2106454) in space group I4/mcm."]}, "run_times": {"this_property": ["HSE06 single point (9 atoms, 32 k-points): 8 s on 16 vCPUs (AMD EPYC).", "r²SCAN single point with independent-particle optics, 2 runs (9 atoms, 5×5×5 k-mesh): 5 s (1 k-point for the optics, 32 empty bands) and 82 s (49 empty bands) on 4 vCPUs (AMD EPYC).", "Together these used 7.9 vCPU-minutes."]}}